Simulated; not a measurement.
{"material": "amorphous Si₅₀B₃₀K₂₀ oxide", "nominal_atomic_percent": {"B": 11.76, "K": 7.84, "O": 60.78, "Si": 19.61}, "how_its_cells_were_made": "The learned potential PET-MAD-S 1.6 cooled 6 melts of about 102 atoms (starting temperature 3900 to 4300 K) at 110 to 120 K/ps, with its pressure corrected to DFT's, to 45% of their starting temperature, and then to 300 K in a few ps. VASP, in r²SCAN+rVV10 without spin, then relaxed each glass's atoms and volume at 0 K. Springs kept the hot anions from pairing. So fast a quench leaves more disorder than a real glass has, and the composition may really crystallise or unmix.", "cells": 6, "density": {"method": "The volume that VASP's r²SCAN+rVV10 gave after the learned potential's quench.", "known_error": "It was 4% from the measured density (root mean square) in 45 oxide glasses and dense films.", "g_per_cm3": 2.21}, "thermal_conductivity": {"method": "Calculated by the harmonic theory of Allen and Feldman, in r²SCAN+rVV10 without spin, by our plane-wave PAW DFT code. That relaxed each cell's atoms again at its volume, to 0.003 eV/Å, and found its force constants by perturbation theory, at 500 eV and Γ. They were interpolated to 4×4×4 wavevectors, with the long-ranged forces of the Born charges. A mode's diffusivity sums its couplings to the others by the heat flux, and we gave that sum's delta function a Gaussian's standard deviation of 1.5 meV, which is four spacings of the lower half of the modes. The modes have Bose–Einstein statistics, and the structure is frozen at every temperature. Anharmonicity, the long free paths of sound waves, any electrons' heat and a film's interfaces are left out.", "known_error": "It usually reads low, and it failed its check on films. For about 55 bulk oxide glasses at room temperature, it gave a median 0.8 of the measured value, and 0.65 to 1.1 for eight in ten. About a quarter of those were measured as diffusivities, which we multiplied by our own heat capacities. For 19 oxide and nitride films the median was 0.8 too, but that range was 0.5 to 1.6, and it predicted the changes between one laboratory's films no better than assuming none. In–Zn and In–Ga–Zn oxides read 0.45 to 0.75, and no oxide of Hf or Zr could be checked. Other temperatures are nearly unchecked, and the cold values can be much lower still, as Si₃N₄'s was at 100 K.", "numerical_tests": "In tests on three to fourteen oxide cells each, other k-points, a higher cutoff or HSE06 moved the value at 300 K by under 2%. Twice the atoms moved Al₂O₃'s by 2%, and SiO₂'s by −1 ± 8%. VASP's force constants, with our own sum, agreed within 3% in two cells.", "cautions": ["Some of these results are doubtful; see the notes after them."], "at_300_k_w_per_m_k": 0.631, "its_standard_error_over_the_cells": 0.02, "by_cell_at_300_k_w_per_m_k": {"1": 0.694, "2": 0.569, "3": 0.639, "4": 0.566, "5": 0.706, "6": 0.613}, "thermal_diffusivity_at_300_k_mm2_per_s": 0.374, "by_temperature_w_per_m_k": {"100 K": 0.341, "150 K": 0.45, "200 K": 0.528, "250 K": 0.586, "300 K": 0.631, "400 K": 0.695, "500 K": 0.738, "600 K": 0.766}, "notes_on_the_results": {"cautions": ["In cells 1 and 4, some interpolated modes away from Γ are imaginary, and are left out."]}}, "minimum_thermal_conductivity": {"method": "Cahill and Pohl's formula, for comparison, with the speeds of sound from Voigt's averages of VASP's r²SCAN+rVV10 elastic constants. For those a learned potential proposed how the ions follow a strain.", "known_error": "For about 75 oxides and nitrides, the value at 300 K was a median 1.0 times the measured one, and 0.7 to 1.6 for eight in ten. Such cells' Young's moduli average about a fifth under the measured ones, so the speeds are probably a tenth low.", "longitudinal_and_transverse_speeds_km_per_s": [4.47, 2.65], "at_300_k_w_per_m_k": 0.83, "at_high_temperature_w_per_m_k": 0.91}, "thermodynamics": {"method": "Our harmonic sums over the same r²SCAN+rVV10 modes of our DFT code, at constant volume.", "known_error": "They weren't checked against measurements. They leave out anharmonicity, expansion, the glass transition and the configurational entropy.", "heat_capacity_j_per_g_k": {"100 K": 0.322, "150 K": 0.461, "200 K": 0.577, "250 K": 0.677, "300 K": 0.762, "400 K": 0.896, "500 K": 0.99, "600 K": 1.06}, "vibrational_entropy_at_300_k_j_per_k_and_mole_of_atoms": 16.3, "zero_point_energy_mev_per_atom": 104.0}, "vibrations": {"method": "Our sums over the same harmonic r²SCAN+rVV10 modes and Allen–Feldman diffusivities of our DFT code, with the cells pooled. A participation ratio is 1 where all atoms share a mode's energy equally.", "known_error": "They weren't checked against measurements. In four cells of various glasses, VASP's wavenumbers agreed within about 5 cm⁻¹ (root mean square). So small a cell describes the lowest band poorly, and overstates a localised mode's participation ratio.", "columns": ["per cent of the modes", "their mean diffusivity in mm²/s", "per cent of the conductivity at 300 K", "their mean participation ratio at Γ", "per cent of the infrared intensity at Γ, by the Born charges of every cell"], "by_wavenumber_per_cm": {"0 to 100": [10.1, 0.572, 25.7, 0.25, 0.4], "100 to 200": [13.6, 0.459, 26.7, 0.31, 1.2], "200 to 300": [10.0, 0.396, 15.7, 0.4, 0.9], "300 to 400": [10.1, 0.341, 12.2, 0.4, 2.5], "400 to 500": [9.6, 0.299, 8.9, 0.41, 5.9], "500 to 600": [5.7, 0.198, 2.9, 0.32, 2.6], "600 to 700": [6.4, 0.209, 2.8, 0.24, 3.3], "700 to 800": [6.2, 0.213, 2.2, 0.26, 4.2], "800 to 900": [4.5, 0.108, 0.6, 0.17, 5.9], "900 to 1000": [5.0, 0.089, 0.4, 0.13, 12.5], "1000 to 1100": [6.6, 0.185, 0.9, 0.18, 24.6], "1100 to 1200": [5.6, 0.225, 0.7, 0.17, 11.9], "1200 to 1300": [1.7, 0.141, 0.1, 0.07, 5.9], "1300 to 1400": [2.4, 0.123, 0.1, 0.07, 9.1], "1400 to 1500": [2.2, 0.148, 0.1, 0.06, 7.9], "1500 to 1600": [0.5, 0.085, 0.0, 0.03, 1.2]}}, "dielectric_response": {"method": "Perturbation theory in r²SCAN+rVV10 by our DFT code, on a shifted 2×2×2 mesh, with the ions' part from the harmonic modes at Γ. One soft mode can dominate that part in a cell, so these are medians over every cell.", "known_error": "These weren't themselves checked against measurements. In 356 oxide cells both constants were a median 2% above those of a method in VASP, whose static constant erred by about 25% against measured oxides. That one was 1.6 to 1.8 times too high for five of nine films with much La or Zr, and only 0.4 to 0.6 of the four highest measured constants, those of Nb₂O₅, SrTa₂O₆, LaLuO₃ and a bismuth borate.", "electronic_dielectric_constant": 2.2, "static_dielectric_constant": 5.1, "mean_born_charges_e": {"B": 2.18, "K": 1.18, "O": -1.57, "Si": 3.08}}, "run_times": ["r²SCAN+rVV10 relaxation, perturbation theory with a field and Allen–Feldman sums in our DFT code, 6 runs (102 atoms): 443 to 515 s each on 16 vCPUs (AMD EPYC)."]}